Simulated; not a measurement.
{"formula": "Bi3MnSe6", "space_group": "P2_1/m", "property": "band gap", "method": {"name": "HSE06, without phonons or spin–orbit coupling", "program": "dft", "known_error": "In our tests HSE06 and r²SCAN disagreed on which magnets are half-metals, as on Co₂MnSi and Co₂FeSi, and we have no test of one spin's gap against measurement."}, "notes": ["HSE06 exaggerates a metal's splitting of the spins, and can make a half-metal of one that really has no such gap, or no moments.", "The calculation keeps the crystal's symmetry, so it could miss a gap that needs orbitals or charges to order, or atoms to pair.", "The remaining notes are on the crystal's structure and ground state.", "Without a U, r²SCAN+rVV10 can turn an insulating sulfide or selenide with moments into a metal, as r²SCAN did GaV₄S₈ in our tests, though most such metals had no gap in HSE06 either.", "r²SCAN+rVV10 can give a metal moments that are too large, or that the real one lacks, and can choose the wrong order."], "structure": {"cell": {"a": 10.058, "b": 4.02, "c": 13.907, "beta": 103.89}, "sites": [["Bi", "2e", 0.1162, 0.25, 0.1287], ["Bi", "2e", 0.3475, 0.25, 0.8945], ["Bi", "2e", 0.6473, 0.25, 0.4515], ["Mn", "2e", 0.0485, 0.25, 0.6229], ["Se", "2e", 0.121, 0.25, 0.4646], ["Se", "2e", 0.4508, 0.25, 0.1035], ["Se", "2e", 0.5311, 0.25, 0.6366], ["Se", "2e", 0.7927, 0.25, 0.2976], ["Se", "2e", 0.8438, 0.25, 0.035], ["Se", "2e", 0.8886, 0.25, 0.7367]], "relaxed_in": "r²SCAN+rVV10", "starting_structure": "a calculated one from the Alexandria database"}, "values": {"band_gap_eV": 0.0, "gap_of_one_spin_eV": 1.19}, "ground_state": {"method": "r²SCAN+rVV10", "program": "dft", "energy_above_hull_meV_per_atom": 64, "band_gap_eV": 0.0, "band_gap_with_spin_orbit_eV": 0.0, "magnetic_order": "ferromagnetic"}, "notes_on_the_results": {"notes": ["It is a half-metal in HSE06: the minority spin has a gap of 1.19 eV, with the Fermi level about 0.3 eV above the gap's lower edge.", "In r²SCAN+rVV10 it is a half-metal too."]}, "run_times": {"this_property": ["HSE06 single point with band energies, 2 runs (20 atoms, 30 k-points, bands at 16 k-points, spin-polarised): 2.8 to 4.2 min each on 32 vCPUs (Intel Xeon).", "PBEsol+U single point, 2 runs (20 atoms, 6 k-points, spin-polarised): 24 to 29 s each on 4 vCPUs (Intel Xeon).", "PBEsol+U search for the lowest filling of the orbitals (20 atoms, 6 k-points, spin-polarised, light settings): 51 s on 4 vCPUs (Intel Xeon).", "Together these used 3.8 vCPU-hours."]}}